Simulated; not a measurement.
{"formula": "LaNiF5", "space_group": "C2/c", "property": "band gap and magnetic moments under pressure", "method": {"name": "r²SCAN+U (U = 2.4 eV on Ni), from cells of slightly less and more volume with the shape and atoms relaxed, at 0 K", "program": "dft", "known_error": "In our tests of r²SCAN on nine mostly stiff crystals without moments, the gap's dE/d ln V was on average 1.0 eV from the measured one and its dE/dP 7 meV per GPa, though a soft crystal's error per GPa can be many times that, and those tests say nothing of a magnet's slopes."}, "notes": ["The remaining notes are on the crystal's structure and ground state.", "In our tests on five chlorides and bromides, the gap in r²SCAN with a U was up to 1.5 eV too narrow. We have tested no fluoride, whose gap may be several eV too narrow.", "r²SCAN+U can choose the wrong magnetic order, or give one to a crystal that really has none."], "structure": {"cell": {"a": 9.32, "b": 6.682, "c": 7.938, "beta": 115.23}, "sites": [["La", "4e", 0, 0.442, 0.25], ["Ni", "4a", 0, 0, 0], ["F", "4e", 0, 0.0798, 0.25], ["F", "8f", 0.0108, 0.3007, 0.9694], ["F", "8f", 0.2315, 0.022, 0.6181]], "relaxed_in": "r²SCAN+U (U = 2.4 eV on Ni)", "starting_structure": "a calculated one from the Alexandria database"}, "values": {"gap_slope_with_pressure_meV_per_GPa": 16.6, "gap_slope_with_log_volume_eV": -1.35, "least_direct_gap_slope_with_log_volume_eV": -1.54, "log_moment_slope_with_log_volume": 0.02, "hydrostatic_bulk_modulus_GPa": 81.3}, "ground_state": {"method": "r²SCAN+U", "program": "dft", "energy_above_hull_meV_per_atom": 108, "band_gap_eV": 5.27, "magnetic_order": "antiferromagnetic"}, "notes_on_the_results": {"notes": ["With 2% less and more volume (steps of 0.02 in ln V), and the shape and atoms relaxed, in the same magnetic order, the pressure changes by +1.61 and −1.64 GPa, which is a bulk modulus of 81.3 GPa. Each 1% of volume changes a by 0.22%, b by 0.41% and c by 0.35%, and the angles too.", "The r²SCAN+U gap changes by +24 meV when squeezed and by −30 meV when stretched, so dE/d ln V is −1.35 eV and dE/dP is 16.6 meV per GPa.", "The least direct gap changes by +29 meV when squeezed and by −32 meV when stretched, so its dE/d ln V is −1.54 eV and its dE/dP is 18.9 meV per GPa.", "The integral of the spin density's size, which is 0.29 μB per atom, changes by −0.03% when squeezed and by +0.03% when stretched, so d ln m/d ln V is 0.02."]}, "run_times": {"this_property": ["r²SCAN+U relaxation in a fixed cell, 9 runs (14 atoms, 196 k-points, spin-polarised): from 24 s (1 step) to 75 s (4 steps) on 16 vCPUs (AMD EPYC), summing to 8.8 min.", "r²SCAN+U single point with band energies, 3 runs (14 atoms, 196 k-points, spin-polarised): from 29 s (bands at 97 k-points) to 34 s (bands at 99 k-points) on 16 vCPUs (AMD EPYC), summing to 94 s.", "Together these used 2.8 vCPU-hours."]}}